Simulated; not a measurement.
{"formula": "Ni2Cu3Zn3", "space_group": "P-62m", "property": "electric field gradients and quadrupole couplings", "method": {"name": "r²SCAN", "program": "our DFT code", "known_error": "In our tests on 74 crystals, 83 quadrupole couplings of various elements lay typically 10% from the measured ones, and within 25% four times in five, though small ones can be far off."}, "notes": ["The gradients are for atoms at rest. Vzz is the tensor's principal value of largest size. A coupling is the size of eQVzz/h, for the isotope's tabulated quadrupole moment Q (Stone, IAEA, INDC(NDS)-0833, 2021).", "The gradient at Ni is less sure than the known error says. In our repeats of gradients over 0.3 × 10²¹ V/m² that passed our other checks, our DFT code's and VASP's sizes differed by over a quarter at 17 of 48 sites of Ni and 12 of 44 of Ir, against 4% of all others."], "caution": "Some of these results are doubtful; see the notes after them.", "values": {"sites": {"Ni": {"Vzz_1e21_V_per_m2": 0.39, "asymmetry": 0.0, "isotope": "61Ni", "quadrupole_coupling_size_MHz": 1.51, "highest_NQR_line_MHz": 0.756}, "Cu": {"Vzz_1e21_V_per_m2": 1.6, "asymmetry": 0.57, "Vzz_axis": "along c (towards a neighbouring Cu)", "isotope": "63Cu", "quadrupole_coupling_size_MHz": 8.51, "highest_NQR_line_MHz": 4.48}, "Zn": {"Vzz_1e21_V_per_m2": -3.29, "asymmetry": 0.99, "isotope": "67Zn", "quadrupole_coupling_size_MHz": 9.71, "highest_NQR_line_MHz": 2.57}}}, "structure": {"cell": {"a": 6.568, "c": 2.597}, "sites": [["Ni", "2c", "1/3", "2/3", 0], ["Cu", "3f", 0.2337, 0, 0], ["Zn", "3g", 0.6107, 0, 0.5]], "relaxed_in": "r²SCAN", "starting_structure": "a calculated one from the Alexandria database"}, "ground_state": {"method": "r²SCAN", "program": "our DFT code", "energy_above_hull_meV_per_atom": 100, "magnetic_order": "none"}, "notes_on_the_results": {"notes": ["By Löwdin's projections, Cu's d orbitals hold 9.82 electrons, and dxy + dx²−y² − (dxz + dyz)/2 − dz² is −0.02, with z along the axis of Vzz. These counts move charge from anions to cations, so they compare only between sites with like neighbours, and to about 0.03 electron. A positive imbalance makes Vzz more positive, but uneven p orbitals, which aren't counted, often outweigh it.", "At Ni and Zn, a coarser mesh of k-points may change the gradient by up to a quarter, or by 0.04 × 10²¹ V/m² where it is small.", "Where the asymmetry is near 1, Vzz's sign and axis say little.", "The remaining notes are on the crystal's structure and ground state.", "Another structure of this formula, one from Alexandria in space group Pmmm, lies 76 meV per atom below the crystal."]}, "run_times": {"this_property": ["Our DFT code, r²SCAN single point with electric field gradients (8 atoms, 5,239 k-points): 52 s on 16 vCPUs (Intel Xeon).", "Our DFT code, r²SCAN single point with electric field gradients (8 atoms, 2,400 k-points): 62 s on 4 vCPUs (Intel Xeon).", "Our DFT code, r²SCAN single point (8 atoms, 1,216 k-points): 58 s on 4 vCPUs (Intel Xeon).", "Together these used 22 vCPU-minutes."]}}